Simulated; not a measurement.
{"formula": "Ir2CoSi", "space_group": "Cmcm", "property": "magnetocrystalline anisotropy and orbital moments", "method": {"name": "r²SCAN with spin–orbit coupling, in the projected form, by second variation, summed by tetrahedra", "program": "dft", "known_error": "On 20 ferromagnetic metals in our tests, given their measured structures and orders, it had the measured easy direction for 16 and the anisotropy constant within a factor of two for 10, but another order can reverse its sign. r²SCAN has no unique form for spins that can tilt. On 60 random magnets with small cells, in the DFT code but with smearing, older PAW data and coarser k-meshes, the spin–orbit part in its multicollinear form, which we trust less, differed from the projected form's by a median of 21%, and had the other sign for 6. In the projected form, second variation came within 10% of self-consistent runs for 56 of the 58 of those that had both."}, "notes": ["These values belong to the calculated collinear order, which may well not be the real one, and another order would have others.", "The anisotropy field is 2K/M, the magnetic hardness is √(K/μ₀M²), and the bound on the energy product is for a coercivity as large as that field.", "With so heavy an element, second variation can be a third off a self-consistent result.", "The anisotropy is for 0 K, and includes the dipolar energy. We haven't tested the orbital moments against measurements.", "The remaining notes are on the crystal's structure and ground state.", "r²SCAN puts the magnetic metals Cr, Fe and Co too low in energy beside many of their compounds, so one that has been made can seem unstable, most of all where that element is among its competing phases.", "r²SCAN can give a metal moments that are too large, or that the real one lacks, and can choose the wrong order."], "caution": "The crystal's structure or ground state is in some doubt; see the notes after the results.", "values": {"anisotropy_constant_MJ_per_m3": 5.27, "anisotropy_energy_meV_per_magnetic_atom": 1.7, "easy_axis": "c", "hard_axis": "a", "direction_is_clear_of_the_k_point_error": true, "anisotropy_field_T": 25, "magnetic_hardness_parameter": 4.92, "bound_on_the_energy_product_kJ_per_m3": 54, "spin_magnetisation_T": 0.52, "orbital_moments_μB": {"spins along c": {"Ir": 0.011, "Co": 0.095, "Si": 0.001}, "spins along b": {"Ir": 0.025, "Co": 0.068, "Si": -0.006}}}, "structure": {"cell": {"a": 2.791, "b": 10.389, "c": 7.167}, "sites": [["Ir", "8f", 0, 0.1289, 0.0412], ["Co", "4c", 0, 0.4688, 0.25], ["Si", "4c", 0, 0.7599, 0.25]], "relaxed_in": "r²SCAN", "starting_structure": "a calculated one from the Alexandria database"}, "ground_state": {"method": "r²SCAN", "program": "dft", "energy_above_hull_meV_per_atom": 106, "magnetic_order": "ferromagnetic", "kind_of_order_is_decided_in_this_method": false}, "notes_on_the_results": {"notes": ["Spin–orbit coupling is added to the collinear state by second variation. In r²SCAN the spin moments within atomic spheres are Ir 0.23, Co 2.00 μB.", "The easiest direction is c. Spins along b cost 1.71 meV per magnetic atom more, and along a, the hardest, 2.97. The barrier between the first two is K = 5.27 MJ/m³, to within about 0.12 from the k-points and how they are summed.", "In meV per magnetic atom, the energy along b less that along c is made of +1.74 from spin–orbit coupling in second variation with smearing, −0.04 from removing the smearing and +0.01 from the dipolar fields between the atoms (without a sample's shape). Half the change in each element's spin–orbit energy is Ir +1.57, Co +0.12, Si +0.01. That splits what two elements cause together equally between them, and would add up to the first part if second order were exact.", "Orbital moments are means over a site's atoms, projected on orthogonalised (Löwdin) atomic orbitals, in second variation, and positive where parallel to the atom's spin.", "The dipolar part is summed over the spin density of the run without spin–orbit coupling. It leaves out each atom's field on itself, taking an atom to be all the points that lie nearest to it.", "In its projected form, r²SCAN sees the spin density only along the direction that is being tested, so a tilt of the spins away from that direction has no exchange field.", "The finest k-mesh has 14,580 points. The directions' energies are summed on it by tetrahedra, which have no smearing but converge more slowly with the k-mesh. The density, the spin and orbital moments and the elements' shares have a Gaussian smearing of 0.1 eV. The PAW data and the cutoff, of 627 eV, are the defaults of the DFT code.", "The remaining notes are on the crystal's structure and ground state.", "The magnetic order is undecided, since the lowest states are too close to rank with confidence."]}, "run_times": {"this_property": ["r²SCAN single point (8 atoms, 540 k-points, spin-polarised): 49 s on 4 vCPUs (Intel Xeon).", "NumPy and SciPy, dipolar sum over the spin density: 5 s on 4 vCPUs (Intel Xeon).", "r²SCAN single point with force-theorem magnetic anisotropy, continued from the converged state, 2 runs (8 atoms, 540 k-points, spin-polarised): 6.1 min (4,320-point k-mesh for the non-self-consistent bands) and 13 min (14,580-point k-mesh for the non-self-consistent bands) on 4 vCPUs (Intel Xeon).", "Together these used 80 vCPU-minutes."]}}